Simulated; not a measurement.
{"material": "amorphous Al₀.₉Ba₀.₁O₁.₀₅N₀.₂₆ on GaN", "family": "amorphous insulators on GaN and silicon carbide", "design": {"channel": "GaN", "host": "Al", "guest": "Ba", "share": 0.1, "nitrogen": 0.2}, "what": "one cell of amorphous Al₀.₉Ba₀.₁O₁.₀₅N₀.₂₆", "formula": "Al48Ba5N14O56", "method": "Quenched from the melt with the learned potential PET-MAD, which also gave the vibrations, and relaxed with its cell in r²SCAN (our DFT code). The gap with vibrations is from one snapshot, so its difference from the gap at rest is noisy. A gap is at Γ. It passes over one filled level for every 20 anions, and up to as many empty ones that are spread over fewer than ten atoms. Our DFT code is version 0.2.0, and VASP is version 6.6.1, in our patched build r10. PET-MAD gives forces in two ways, as the gradient of its energy and by a quicker direct prediction, which needn't agree with it. This cell was quenched with the gradient, and the glasses in the method's own check against measurements with the direct forces. The optical permittivity is from r²SCAN in VASP.", "check_against_measurements": {"summary": "Barriers for holes were compared with 18 photoemission values from three groups, mostly of simple oxides on GaN. A change of insulator within one group's values was 0.63 eV off, against 1.03 eV for predicting no change, but among the metal oxides alone it was hardly better than predicting no change. Barriers for electrons failed the same check (1.6 eV off, no better than no change), and oxynitrides, the interface's own dipole and the other properties are unchecked.", "properties": {"barrier for holes": {"bar": "missed, with an error in a change of 0.63 eV, where 0.5 was allowed and predicting no change gives 1.03", "least_change_taken_as_resolved": "0.65 eV"}}, "failed": {"barrier for electrons": "an error in a change of 1.63 eV, against a bar of 0.50 and 1.60 for predicting no change"}}, "known_limit": "Against 12 measured cases on GaN and SiC, ten of this method's conduction edges were within about 0.8 eV, as often high as low. MgO's was about 3 eV too low, and that of an oxide of Al and Ti 1.5 eV too high. So a change in the barrier for electrons between insulators was no better than predicting none.", "caveats": ["By our own rule, a cell is partly crystallised if its cations' strongest Bragg peak is over half a perfect crystal's. Glassy ones have 0.15 to 0.4 of it, and some lie between.", "The hybrid's gaps of these glasses can miss those of real films by about 2 eV either way. Silica's is 9.9 eV against a measured 8.9 (Afanas'ev and Stesmans, 2000), and MgO's barriers on GaN are 2.3 eV for holes and 0.1 for electrons, against a measured 1.2 and 2.8 (Supardan and colleagues, 2019)."], "quench_ps": 13.8, "partly_crystallised": false, "density_g_cm3": 3.22, "optical_permittivity_zz": 2.94, "gap_ev": {"r2scan": 3.685, "hse06": 4.58, "dielectric_dependent_pbe0": 6.101, "dielectric_dependent_pbe0_with_vibrations": 5.82}, "cations": {"Al": {"anions_around": 4.188, "median_bond_angstrom": 1.816}, "Ba": {"anions_around": 6.0, "median_bond_angstrom": 2.864}}, "largest_force_left_ev_angstrom": 0.051, "structure_from_learned_potential": {"lattice_angstrom": [[11.662, 0.0, 0.0], [0.0, 11.662, 0.0], [0.0, 0.0, 11.662]], "sites_fractional": [["Al", 0.3247, 0.3896, 0.3034], ["O", 0.7635, 0.4782, 0.7385], ["O", 0.0836, 0.3937, 0.8407], ["O", 0.8448, 0.9314, 0.3209], ["Al", 0.2055, 0.4647, 0.7828], ["Al", 0.8688, 0.6177, 0.0255], ["O", 0.02, 0.0965, 0.2831], ["Al", 0.7211, 0.0534, 0.3396], ["Al", 0.3424, 0.8418, 0.2928], ["Al", 0.8507, 0.4086, 0.4085], ["Al", 0.6335, 0.0202, 0.9453], ["O", 0.8185, 0.1116, 0.4498], ["O", 0.938, 0.8825, 0.7294], ["O", 0.2864, 0.3309, 0.7762], ["Ba", 0.5204, 0.3554, 0.7619], ["Al", 0.6112, 0.6885, 0.2436], ["Al", 0.937, 0.1507, 0.1627], ["O", 0.4985, 0.0384, 0.6055], ["Al", 0.886, 0.7912, 0.2346], ["Al", 0.1289, 0.0026, 0.226], ["N", 0.2566, 0.5463, 0.9138], ["Al", 0.6799, 0.1915, 0.1517], ["O", 0.639, 0.9576, 0.4368], ["O", 0.8619, 0.5032, 0.1315], ["O", 0.9477, 0.0582, 0.0464], ["O", 0.8459, 0.3284, 0.541], ["O", 0.3454, 0.4815, 0.1638], ["Al", 0.7325, 0.784, 0.0076], ["O", 0.3331, 0.8847, 0.1298], ["O", 0.9891, 0.5988, 0.9425], ["Ba", 0.1257, 0.3451, 0.5106], ["O", 0.1901, 0.5313, 0.6513], ["O", 0.6084, 0.4159, 0.5444], ["Al", 0.1236, 0.8454, 0.4218], ["O", 0.1925, 0.671, 0.1], ["O", 0.1644, 0.1007, 0.1174], ["O", 0.6005, 0.1308, 0.2698], ["N", 0.3767, 0.6407, 0.546], ["O", 0.8196, 0.5329, 0.4961], ["Al", 0.1226, 0.0535, 0.9739], ["Al", 0.4855, 0.7196, 0.4642], ["N", 0.8775, 0.7769, 0.0788], ["N", 0.4836, 0.361, 0.3053], ["Al", 0.7964, 0.8713, 0.7722], ["Al", 0.379, 0.0174, 0.046], ["Al", 0.2659, 0.2116, 0.1373], ["Ba", 0.8982, 0.2515, 0.8797], ["Al", 0.9844, 0.4142, 0.1795], ["Al", 0.2198, 0.5764, 0.2203], ["Al", 0.4917, 0.987, 0.4673], ["O", 0.3578, 0.7164, 0.7542], ["O", 0.4714, 0.7649, 0.2377], ["Ba", 0.3127, 0.0936, 0.7204], ["N", 0.2213, 0.9536, 0.3435], ["O", 0.7107, 0.9511, 0.6735], ["Al", 0.5828, 0.4543, 0.3987], ["O", 0.6489, 0.338, 0.1291], ["O", 0.7628, 0.7277, 0.7512], ["Al", 0.1315, 0.8553, 0.8165], ["Al", 0.7446, 0.6518, 0.4305], ["O", 0.9576, 0.2867, 0.108], ["N", 0.7615, 0.915, 0.9222], ["O", 0.6901, 0.1347, 0.0183], ["O", 0.2363, 0.8054, 0.9275], ["Al", 0.4742, 0.6705, 0.6723], ["Al", 0.2616, 0.6263, 0.4388], ["O", 0.1679, 0.7294, 0.5138], ["Al", 0.4553, 0.1913, 0.2828], ["Al", 0.568, 0.5892, 0.0102], ["N", 0.2288, 0.4961, 0.3629], ["O", 0.097, 0.1654, 0.8797], ["O", 0.4184, 0.0919, 0.3923], ["O", 0.7728, 0.6978, 0.2848], ["Al", 0.7459, 0.4362, 0.5976], ["O", 0.5538, 0.5829, 0.7649], ["Al", 0.331, 0.4435, 0.0112], ["O", 0.1331, 0.7272, 0.7448], ["Al", 0.824, 0.181, 0.5853], ["Al", 0.3285, 0.6884, 0.8991], ["N", 0.5908, 0.6217, 0.3963], ["Al", 0.2655, 0.109, 0.398], ["Al", 0.7248, 0.4603, 0.1806], ["O", 0.5607, 0.0801, 0.8285], ["O", 0.5587, 0.7722, 0.5921], ["Al", 0.9018, 0.8397, 0.4471], ["O", 0.6989, 0.1933, 0.6663], ["Al", 0.4846, 0.8156, 0.0925], ["Al", 0.6159, 0.0695, 0.6926], ["O", 0.1487, 0.9636, 0.7132], ["Al", 0.2401, 0.6796, 0.6496], ["N", 0.7169, 0.6267, 0.9564], ["Al", 0.9414, 0.0417, 0.3959], ["O", 0.405, 0.1355, 0.1383], ["O", 0.2752, 0.0327, 0.9423], ["O", 0.5119, 0.9493, 0.0168], ["O", 0.996, 0.7728, 0.3445], ["Al", 0.6788, 0.8592, 0.558], ["O", 0.0886, 0.8851, 0.1464], ["O", 0.4862, 0.4524, 0.9942], ["Al", 0.5106, 0.4264, 0.1572], ["O", 0.9418, 0.1257, 0.6575], ["O", 0.8021, 0.1416, 0.2289], ["O", 0.7248, 0.4219, 0.3284], ["N", 0.6013, 0.5547, 0.161], ["Al", 0.0129, 0.9898, 0.6509], ["O", 0.1059, 0.4904, 0.1371], ["O", 0.259, 0.7126, 0.3087], ["N", 0.278, 0.2383, 0.2934], ["Al", 0.9171, 0.917, 0.0], ["O", 0.0513, 0.9216, 0.9264], ["O", 0.9704, 0.3936, 0.3281], ["Al", 0.1216, 0.5694, 0.0024], ["O", 0.6339, 0.7883, 0.1179], ["Ba", 0.9549, 0.6411, 0.6813], ["O", 0.4252, 0.8569, 0.4251], ["Al", 0.1826, 0.2861, 0.8902], ["O", 0.2126, 0.1545, 0.5267], ["Al", 0.7, 0.6044, 0.7997], ["Al", 0.1984, 0.8172, 0.0736], ["N", 0.01, 0.9423, 0.4957], ["O", 0.4563, 0.6987, 0.9902], ["N", 0.7938, 0.7677, 0.5184], ["N", 0.2642, 0.3069, 0.0187]]}, "structure_after_r2scan": {"lattice_angstrom": [[11.591, -0.049, -0.219], [-0.049, 11.538, 0.169], [-0.219, 0.169, 11.859]], "sites_fractional": [["Al", 0.3235, 0.3851, 0.3032], ["O", 0.761, 0.4734, 0.7412], ["O", 0.0776, 0.3948, 0.83], ["O", 0.8413, 0.9328, 0.3225], ["Al", 0.201, 0.469, 0.7822], ["Al", 0.8683, 0.6173, 0.0322], ["O", 0.0217, 0.0916, 0.2766], ["Al", 0.721, 0.0524, 0.34], ["Al", 0.3451, 0.8417, 0.2902], ["Al", 0.8518, 0.4119, 0.4142], ["Al", 0.6364, 0.0239, 0.9428], ["O", 0.8229, 0.1163, 0.445], ["O", 0.9487, 0.8808, 0.7358], ["O", 0.2836, 0.3339, 0.7761], ["Ba", 0.52, 0.353, 0.7684], ["Al", 0.6089, 0.6904, 0.2447], ["Al", 0.9315, 0.1506, 0.1605], ["O", 0.5003, 0.0291, 0.6053], ["Al", 0.8818, 0.7912, 0.2367], ["Al", 0.1272, 0.9979, 0.2187], ["N", 0.2496, 0.549, 0.9138], ["Al", 0.675, 0.1904, 0.1501], ["O", 0.6426, 0.9589, 0.4421], ["O", 0.8591, 0.5046, 0.1406], ["O", 0.9392, 0.0598, 0.0487], ["O", 0.8497, 0.3297, 0.5453], ["O", 0.3431, 0.4779, 0.1641], ["Al", 0.7314, 0.7838, 0.0068], ["O", 0.3317, 0.8888, 0.1234], ["O", 0.9853, 0.5999, 0.9489], ["Ba", 0.1287, 0.3435, 0.5167], ["O", 0.185, 0.5338, 0.6498], ["O", 0.6075, 0.4124, 0.5448], ["Al", 0.1239, 0.8492, 0.421], ["O", 0.1993, 0.671, 0.0986], ["O", 0.1679, 0.0936, 0.1097], ["O", 0.599, 0.127, 0.2676], ["N", 0.3775, 0.6376, 0.551], ["O", 0.8191, 0.5329, 0.5008], ["Al", 0.1312, 0.0547, 0.9654], ["Al", 0.4874, 0.7143, 0.4691], ["N", 0.876, 0.7751, 0.0837], ["N", 0.4832, 0.358, 0.3077], ["Al", 0.8045, 0.87, 0.7777], ["Al", 0.3814, 0.0241, 0.0448], ["Al", 0.2634, 0.2118, 0.1334], ["Ba", 0.8938, 0.2522, 0.8817], ["Al", 0.9829, 0.4141, 0.1881], ["Al", 0.2234, 0.5762, 0.2222], ["Al", 0.4941, 0.9833, 0.4683], ["O", 0.3581, 0.717, 0.7536], ["O", 0.4761, 0.7765, 0.2342], ["Ba", 0.3193, 0.0913, 0.7167], ["N", 0.2222, 0.9513, 0.3386], ["O", 0.7179, 0.949, 0.6752], ["Al", 0.5822, 0.4517, 0.4003], ["O", 0.6441, 0.339, 0.1347], ["O", 0.7701, 0.7249, 0.7583], ["Al", 0.1137, 0.8553, 0.8107], ["Al", 0.7425, 0.6531, 0.4343], ["O", 0.9553, 0.2902, 0.1122], ["N", 0.764, 0.9166, 0.9214], ["O", 0.6861, 0.1418, 0.0165], ["O", 0.2282, 0.8068, 0.9227], ["Al", 0.4735, 0.6703, 0.6761], ["Al", 0.2639, 0.6228, 0.4394], ["O", 0.1721, 0.7294, 0.5075], ["Al", 0.4551, 0.1903, 0.2815], ["Al", 0.5656, 0.5925, 0.0135], ["N", 0.233, 0.4911, 0.3645], ["O", 0.0897, 0.1664, 0.8754], ["O", 0.4204, 0.0901, 0.3915], ["O", 0.7688, 0.7012, 0.2908], ["Al", 0.746, 0.431, 0.6011], ["O", 0.5542, 0.5801, 0.7689], ["Al", 0.3276, 0.4447, 0.0112], ["O", 0.1329, 0.7303, 0.7367], ["Al", 0.8271, 0.1795, 0.5808], ["Al", 0.3226, 0.693, 0.8957], ["N", 0.5879, 0.6212, 0.3965], ["Al", 0.2665, 0.1072, 0.3928], ["Al", 0.7217, 0.461, 0.1869], ["O", 0.5676, 0.0849, 0.8211], ["O", 0.5637, 0.7678, 0.5951], ["Al", 0.9021, 0.8396, 0.4458], ["O", 0.7036, 0.1908, 0.6589], ["Al", 0.484, 0.8196, 0.0885], ["Al", 0.6206, 0.0665, 0.6892], ["O", 0.1509, 0.9678, 0.7154], ["Al", 0.2391, 0.682, 0.6462], ["N", 0.7152, 0.6245, 0.96], ["Al", 0.9437, 0.0455, 0.3918], ["O", 0.4065, 0.1405, 0.1364], ["O", 0.2812, 0.0428, 0.9356], ["O", 0.5128, 0.9561, 0.0143], ["O", 0.995, 0.7759, 0.3455], ["Al", 0.6844, 0.857, 0.5623], ["O", 0.0867, 0.8791, 0.1419], ["O", 0.4817, 0.4554, 0.9988], ["Al", 0.506, 0.4272, 0.1612], ["O", 0.9477, 0.1248, 0.651], ["O", 0.7997, 0.1394, 0.2272], ["O", 0.7236, 0.423, 0.3334], ["N", 0.598, 0.557, 0.1645], ["Al", 0.0168, 0.9906, 0.6461], ["O", 0.1029, 0.4939, 0.1441], ["O", 0.2682, 0.7068, 0.3071], ["N", 0.2772, 0.2338, 0.2863], ["Al", 0.9217, 0.9169, 0.0083], ["O", 0.0512, 0.9243, 0.9291], ["O", 0.9691, 0.3932, 0.3352], ["Al", 0.121, 0.5701, 0.0074], ["O", 0.6335, 0.7863, 0.1123], ["Ba", 0.9536, 0.6319, 0.684], ["O", 0.4285, 0.8526, 0.4236], ["Al", 0.179, 0.2863, 0.8837], ["O", 0.2178, 0.151, 0.5194], ["Al", 0.7021, 0.6008, 0.805], ["Al", 0.1965, 0.8186, 0.0669], ["N", 0.0132, 0.9433, 0.4943], ["O", 0.4526, 0.7033, 0.9885], ["N", 0.7983, 0.7664, 0.5223], ["N", 0.255, 0.3094, 0.0156]]}, "run_times": ["r²SCAN and HSE06 on the channel's crystal in our DFT code (4 atoms): 11 s on 16 vCPUs (Intel Xeon).", "melt and quench of the insulator on the channel with PET-MAD, 10 runs (308 atoms): 879 to 1,975 s each on 16 vCPUs (AMD EPYC, Intel Xeon).", "r²SCAN relaxation of the stack in our DFT code, 10 runs (398 atoms): 389 to 859 s each on 16 vCPUs (AMD EPYC, Intel Xeon).", "melt, quench and vibrations of the glass with PET-MAD, on its energy's gradient, 6 runs (123 atoms): 2,345 to 4,300 s each on 4 vCPUs (AMD EPYC, Intel Xeon).", "r²SCAN relaxation of the glass in our DFT code, 6 runs (123 atoms): 107 to 914 s each on 16 vCPUs (AMD EPYC, Intel Xeon).", "levels of the glass in our DFT code, once with HSE06 and twice with dielectric-dependent PBE0, 6 runs (123 atoms): 154 to 340 s each on 16 vCPUs (AMD EPYC, Intel Xeon)."]}